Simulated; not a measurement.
{"formula": "MgAl2C2", "space_group": "P-3m1", "property": "Seebeck coefficient against doping and temperature", "of": {"carriers": "electrons"}, "method": {"name": "Boltzmann equation at a constant relaxation time, on r²SCAN's bands with spin–orbit coupling", "program": "The DFT code and BoltzTraP2 26.3.1"}, "notes": ["BoltzTraP2 interpolated the bands from 417 k-points that symmetry leaves distinct, and misses further points near the edges by about 1 meV.", "Each mass is that of one parabolic band with as many electrons and the same conductivity or Seebeck coefficient.", "The values without an axis are for grains of all orientations side by side.", "While one sign of carrier conducts, the coefficient depends on how the relaxation time changes with energy, and not on its length. The second set of values has scattering in proportion to the density of states, which in doped crystals missed measurements by more, nearly always falling short, and sometimes had the wrong sign.", "The highest power factor is sought among the dopings of 10¹⁷ to 10²¹ per cm³ that give the coefficient the carriers' own sign, and leave the Fermi level within 0.5 eV of the gap.", "Doping only moves the Fermi level in the static crystal's bands, which is crude at 10²¹ per cm³. Phonon drag and polarons are left out, and whether the crystal can be so doped or so heated isn't calculated.", "The remaining notes are on the crystal's structure and ground state.", "The gap in r²SCAN is typically 20 to 30% too narrow, by our tests."], "caution": "Some of these results are doubtful; see the notes after them.", "values": {"net_doping_per_cm3": [1e+18, 1e+19, 1e+20, 1e+21], "seebeck_coefficient_microvolt_per_K": {"300 K": [-524, -328, -149, -42], "600 K": [-619, -421, -230, -81], "900 K": [-674, -476, -282, -113]}, "seebeck_coefficient_with_scattering_by_density_of_states_microvolt_per_K": {"300 K": [-469, -275, -104, -22], "600 K": [-563, -366, -179, -51], "900 K": [-620, -422, -230, -80]}, "seebeck_coefficient_by_axis_microvolt_per_K": {"a": {"300 K": [-528, -332, -153, -45], "600 K": [-626, -429, -238, -87], "900 K": [-683, -485, -290, -120]}, "c": {"300 K": [-514, -317, -135, -24], "600 K": [-594, -396, -203, -50], "900 K": [-639, -441, -246, -76]}}, "conductivity_over_relaxation_time_1e18_per_ohm_m_s": {"300 K": [0.074, 0.74, 7.2, 60], "600 K": [0.069, 0.69, 6.7, 59], "900 K": [0.065, 0.65, 6.4, 58]}, "conductivity_over_relaxation_time_by_axis_1e18_per_ohm_m_s": {"a": {"300 K": [0.081, 0.81, 8.0, 75], "600 K": [0.079, 0.79, 7.8, 75], "900 K": [0.077, 0.77, 7.7, 74]}, "c": {"300 K": [0.059, 0.59, 5.5, 29], "600 K": [0.048, 0.48, 4.5, 27], "900 K": [0.039, 0.39, 3.7, 25]}}, "fermi_level_above_the_conduction_band_bottom_eV": {"300 K": [-0.09, -0.03, 0.05, 0.25], "600 K": [-0.24, -0.12, 0.01, 0.24], "900 K": [-0.42, -0.24, -0.05, 0.23]}, "conductivity_mass_in_electron_masses": {"300 K": [0.38, 0.38, 0.39, 0.47], "600 K": [0.41, 0.41, 0.42, 0.48], "900 K": [0.44, 0.44, 0.44, 0.49]}, "seebeck_mass_in_electron_masses": {"300 K": [1.3, 1.3, 1.3, 1.4], "600 K": [1.3, 1.3, 1.3, 1.4], "900 K": [1.4, 1.4, 1.4, 1.4]}, "highest_power_factor_over_relaxation_time_1e10_W_per_m_K2_s": {"300 K": 16, "600 K": 44, "900 K": 76}, "doping_at_that_power_factor_per_cm3": {"300 K": 1e+20, "600 K": 4e+20, "900 K": 6e+20}, "seebeck_coefficient_at_that_power_factor_microvolt_per_K": {"300 K": -131, "600 K": -136, "900 K": -142}, "gap_of_these_bands_eV": 2.12}, "structure": {"cell": {"a": 3.373, "c": 5.785}, "sites": [["Mg", "1a", 0, 0, 0], ["Al", "2d", "1/3", "2/3", 0.3506], ["C", "2d", "1/3", "2/3", 0.7296]], "relaxed_in": "r²SCAN", "starting_structure": "a measured one from the Crystallography Open Database"}, "ground_state": {"method": "r²SCAN", "program": "dft", "energy_above_hull_meV_per_atom": 0, "magnetic_order": "none"}, "notes_on_the_results": {"notes": ["The bands have a gap of 2.12 eV, against a gap of 2.12 eV without spin–orbit coupling.", "Within 0.3 eV of their bottom, the conduction bands have minima at a point near k = (0, 0.47, 0.33) (6 valleys). Here k is in the reciprocal axes of the conventional cell. Valleys with a barrier of under 15 meV between them count as one."], "on_the_method": {"known_error": "In our only tests with gaps over 1 eV in r²SCAN, on three oxides and TiCoSb, whose gaps reach 2.2 eV, it fell short of all 14 measured coefficients, typically by a third."}}, "run_times": {"this_property": ["r²SCAN+SOC single point with band energies (5 atoms, 196 k-points, bands at 94 k-points): 8 s on 4 vCPUs (AMD EPYC).", "r²SCAN+SOC single point with band energies, 2 runs (5 atoms, 196 k-points): 6 s (bands at 187 k-points) and 7 s (bands at 176 k-points) on 16 vCPUs (AMD EPYC).", "BoltzTraP2, band interpolation and Boltzmann transport (5 atoms, 6 bands, 417 irreducible k-points): 14 s on 4 vCPUs (AMD EPYC).", "BoltzTraP2, band interpolation and search for valleys (5 atoms, 6 bands, 417 irreducible k-points): 9 s on 4 vCPUs (AMD EPYC).", "Together these used 5.5 vCPU-minutes."]}}